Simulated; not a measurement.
{"formula": "Rb2LiNbTe4", "space_group": "Fddd", "property": "electric field gradients and quadrupole couplings", "method": {"name": "r²SCAN+rVV10", "program": "dft", "known_error": "In our tests on 74 crystals, 83 quadrupole couplings of various elements lay typically 10% from the measured ones, and within 25% four times in five, though small ones can be far off."}, "notes": ["The gradients are for atoms at rest. Vzz is the tensor's principal value of largest size. A coupling is the size of eQVzz/h, for the isotope's tabulated quadrupole moment Q (Stone, IAEA, INDC(NDS)-0833, 2021).", "Spin–orbit coupling is left out, which can move the gradients at and beside Te. In our tests it moved some heavy elements' by next to nothing, and Bi's in Bi₂Se₃ by over half.", "The remaining notes are on the crystal's structure and ground state.", "Without spin–orbit coupling, a narrow gap in r²SCAN+rVV10 of a compound of Sb, Te, Hg or Tl can be too wide as well as too narrow."], "caution": "Some of these results are doubtful; see the notes after them.", "values": {"sites": {"Rb": {"Vzz_1e21_V_per_m2": -2.3, "asymmetry": 0.99, "isotope": "87Rb", "quadrupole_coupling_size_MHz": 7.42, "highest_NQR_line_MHz": 4.28}, "Li": {"Vzz_1e21_V_per_m2": -0.061, "asymmetry": 0.27, "isotope": "7Li", "quadrupole_coupling_size_MHz": 0.059, "highest_NQR_line_MHz": 0.03}, "Nb": {"Vzz_1e21_V_per_m2": 1.81, "asymmetry": 0.85, "Vzz_axis": "along b", "isotope": "93Nb", "quadrupole_coupling_size_MHz": 14.0, "highest_NQR_line_MHz": 2.19}, "Te": {"Vzz_1e21_V_per_m2": 1.35, "asymmetry": 0.58}}}, "structure": {"origin_choice": 2, "cell": {"a": 6.432, "b": 14.322, "c": 26.334}, "sites": [["Rb", "16g", 0.125, 0.125, 0.3051], ["Li", "8a", 0.125, 0.125, 0.125], ["Nb", "8b", 0.125, 0.125, 0.625], ["Te", "32h", 0.1116, 0.2701, 0.8178]], "relaxed_in": "r²SCAN+rVV10", "starting_structure": "a guess, made by putting other elements into a known structure and scaling its cell"}, "ground_state": {"method": "r²SCAN+rVV10", "program": "dft", "energy_above_hull_meV_per_atom": 38, "magnetic_order": "none"}, "notes_on_the_results": {"notes": ["By Löwdin's projections, Nb's d orbitals hold 4.15 electrons, and dxy + dx²−y² − (dxz + dyz)/2 − dz² is +0.04, with z along the axis of Vzz. These counts move charge from anions to cations, so they compare only between sites with like neighbours, and to about 0.03 electron. A positive imbalance makes Vzz more positive, but uneven p orbitals, which aren't counted, often outweigh it.", "Where the asymmetry is near 1, Vzz's sign and axis say little."]}, "run_times": {"this_property": ["r²SCAN+rVV10 single point with electric field gradients (16 atoms, 81 k-points): 24 s on 16 vCPUs (Intel Xeon).", "r²SCAN+rVV10 single point (16 atoms, 81 k-points): 33 s on 16 vCPUs (Intel Xeon).", "Together these used 15 vCPU-minutes."]}}